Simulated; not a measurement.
{"formula": "Li12Mo5O17", "space_group": "P-1", "property": "effective masses", "method": {"name": "r²SCAN+U without spin–orbit coupling or phonons, as the bare bands' conductivity masses, averaged over each edge's carriers at 300 K", "program": "The DFT code and BoltzTraP2 26.3.1"}, "notes": ["A carrier's mass is the harmonic mean over directions.", "The distance to the next band is the least at one k-point, among the states within 0.1 eV of the edge.", "A density-of-states mass is that of one band with both spins which would hold as many carriers.", "The moments are held in their order, which a real crystal may have lost at 300 K. Another order, even of nearly the same energy, can halve or double a heavy mass.", "Values are capped at 50 mₑ. A heavier mass is only rough, and the interpolation's noise can make it far too light.", "These masses can depend strongly on the U, and with the same U two codes differed by a quarter in one of our tests. Real carriers in such a crystal may hop as small polarons, which are left out.", "Coordinates of k are in the reciprocal axes of the conventional cell.", "The remaining notes are on the crystal's structure and ground state.", "The gap in r²SCAN+U may be too narrow, but a U on Mo or W can also open a gap in a crystal that is really a metal.", "r²SCAN+U can choose the wrong magnetic order, or give one to a crystal that really has none."], "caution": "Some of these results are doubtful; see the notes after them.", "structure": {"cell": {"a": 6.544, "b": 9.037, "c": 11.516, "alpha": 100.88, "beta": 96.71, "gamma": 107.34}, "sites": [["Li", "2i", 0.0178, 0.1639, 0.0725], ["Li", "2i", 0.0481, 0.6655, 0.5785], ["Li", "2i", 0.0941, 0.4768, 0.2135], ["Li", "2i", 0.1066, 0.9797, 0.7267], ["Li", "2i", 0.1675, 0.8064, 0.3717], ["Li", "2i", 0.2035, 0.6316, 0.0121], ["Li", "2i", 0.2947, 0.7734, 0.8216], ["Li", "2i", 0.3488, 0.6047, 0.4444], ["Li", "2i", 0.3813, 0.0991, 0.9618], ["Li", "2i", 0.4267, 0.9184, 0.5972], ["Li", "2i", 0.4326, 0.4181, 0.106], ["Li", "2i", 0.4702, 0.7311, 0.2519], ["Mo", "2i", 0.1663, 0.3174, 0.8795], ["Mo", "2i", 0.223, 0.1323, 0.5176], ["Mo", "2i", 0.2516, 0.4561, 0.6585], ["Mo", "2i", 0.2833, 0.9552, 0.1596], ["Mo", "2i", 0.3085, 0.2762, 0.3033], ["O", "2i", 0.0073, 0.2453, 0.2487], ["O", "2i", 0.0407, 0.0834, 0.8902], ["O", "2i", 0.0457, 0.5755, 0.3953], ["O", "2i", 0.1133, 0.9123, 0.5419], ["O", "2i", 0.1256, 0.3962, 0.0356], ["O", "2i", 0.1591, 0.7312, 0.1856], ["O", "2i", 0.193, 0.2346, 0.6946], ["O", "2i", 0.2265, 0.5304, 0.8394], ["O", "2i", 0.2373, 0.0423, 0.3367], ["O", "2i", 0.2795, 0.356, 0.4789], ["O", "2i", 0.2935, 0.8745, 0.9957], ["O", "2i", 0.3468, 0.182, 0.1356], ["O", "2i", 0.3619, 0.6797, 0.6358], ["O", "2i", 0.4153, 0.507, 0.2802], ["O", "2i", 0.4371, 0.0167, 0.78], ["O", "2i", 0.4458, 0.3279, 0.9203], ["O", "2i", 0.4789, 0.8343, 0.4289]], "relaxed_in": "r²SCAN+U (U = 2.7 eV on Mo)", "starting_structure": "a calculated one from the Materials Project"}, "values": {"electron_mass_mₑ": 5.0, "electron_masses_by_direction_mₑ": {"at 3° from [110]": 2.8, "at 16° from [1−10]": 4.2, "normal to the ab plane": "over 50"}, "electron_density_of_states_mass_mₑ": 3.5, "effective_density_of_conduction_states_at_300_K_per_cm3": 1.7e+20, "conduction_bottom_at": "zone-boundary point k = (−0.5, 0.5, 0.5)", "distance_to_the_next_conduction_band_of_its_spin_eV": 0.06, "distance_to_the_conduction_bottom_of_the_other_spin_eV": 0.03, "hole_mass_mₑ": 7.0, "hole_masses_by_direction_mₑ": {"at 2° from a": 2.5, "at 10° from the normal to the ac plane": "over 50", "at 4° from the normal to the ab plane": "over 50"}, "hole_density_of_states_mass_mₑ": 5.9, "effective_density_of_valence_states_at_300_K_per_cm3": 3.6e+20, "valence_top_at": "zone-boundary point k = (0.5, −0.5, 0)", "distance_to_the_next_valence_band_of_its_spin_eV": 0.02, "distance_to_the_valence_top_of_the_other_spin_eV": 0.02}, "ground_state": {"method": "r²SCAN+U", "program": "dft", "energy_above_hull_meV_per_atom": 28, "magnetic_order": "ferrimagnetic", "kind_of_order_is_decided_in_this_method": false}, "notes_on_the_results": {"notes": ["Electrons, whose edge lies at the zone-boundary point k = (−0.5, 0.5, 0.5): 2.76 mₑ at 3° from [110], 4.21 at 16° from [1−10] and 200 normal to the ab plane, with a harmonic mean of 4.96. Their density-of-states mass, that of one band with both spins which would hold as many carriers as all their valleys do, is 3.51 mₑ. At the edge's own wavevector, the next band of its spin lies 0.21 eV higher. Among the states within 0.1 eV of the edge, that vertical distance falls to about 0.06 eV. The other spin's edge lies about 0.03 eV higher.", "The valence band comes within 0.02 eV of its top at the zone-boundary point k = (−0.5, 0.5, 0.5) too.", "Holes, whose edge lies at the zone-boundary point k = (0.5, −0.5, 0): 2.48 mₑ at 2° from a, 54 at 10° from the normal to the ac plane and 180 at 4° from the normal to the ab plane, with a harmonic mean of 7.03. Their band comes within 0.02 eV of that edge at the zone-boundary point k = (−0.5, 0.5, 0.5), where the gap counts as direct. Their density-of-states mass, that of one band with both spins which would hold as many carriers as all their valleys do, is 5.87 mₑ. At the edge's own wavevector, the next band of its spin lies 0.13 eV lower. Among the states within 0.1 eV of the edge, that vertical distance falls to about 0.02 eV. The other spin's edge lies about 0.02 eV lower.", "HSE06 puts the conduction bottom at zone-boundary point k = (0.5, −0.5, 0), so the electrons' masses may differ from these.", "The remaining notes are on the crystal's structure and ground state.", "The magnetic order is undecided, since the lowest states are too close to rank with confidence.", "The gap depends on the order: in r²SCAN+U and on the same k-points, another state, with opposed spins and no net moment, has a gap that is 0.09 eV wider.", "In its magnetic order, a distortion shifts atoms by up to 0.02 Å, which is averaged out in the structure that is given.", "A U works against bonds between atoms of Mo or W, and favours moments in their place. In this crystal, atoms of Mo or W have moments, and their polyhedra share edges or faces. Not all such neighbours really bond. But if these do, their moments, their couplings and the gap may be false, and a form with shorter bonds may be more stable. An oxide may also seem much more stable than it is: of 36 with such moments, the U lowered the energy above the hull in 28, and by over 100 meV per atom in 11."], "on_the_method": {"known_error": "We have no test on magnets or on bands as narrow as its electrons' and holes', whose masses depend strongly on the functional and the U, and whose real carriers often hop as small polarons."}}, "run_times": {"this_property": ["r²SCAN+U single point with band energies, 6 runs (68 atoms, 72 k-points, spin-polarised): from 2.3 min (bands at 58 k-points) to 8.1 min (bands at 276 k-points) on 16 vCPUs (AMD EPYC), summing to 34 min.", "BoltzTraP2, band interpolation and Boltzmann transport (68 atoms, 23 bands, 310 irreducible k-points): 6 s on 4 vCPUs (Intel Xeon).", "Together these used 9.0 vCPU-hours."]}}